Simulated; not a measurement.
{"formula": "La3Cu4Al2", "space_group": "C2/m", "property": "electric field gradients and quadrupole couplings", "method": {"name": "r²SCAN", "program": "dft", "known_error": "In our tests on 74 crystals, 83 quadrupole couplings of various elements lay typically 10% from the measured ones, and within 25% four times in five, though small ones can be far off."}, "notes": ["The gradients are for atoms at rest. Vzz is the tensor's principal value of largest size. A coupling is the size of eQVzz/h, for the isotope's tabulated quadrupole moment Q (Stone, IAEA, INDC(NDS)-0833, 2021). A site's number counts its element's sites in the structure's order."], "caution": "Some of these results are doubtful; see the notes after them.", "structure": {"cell": {"a": 10.691, "b": 4.311, "c": 8.452, "beta": 99.89}, "sites": [["La", "2a", 0, 0, 0], ["La", "4i", 0.3719, 0, 0.6217], ["Cu", "4i", 0.0818, 0, 0.646], ["Cu", "4i", 0.2602, 0, 0.9217], ["Al", "4i", 0.3241, 0, 0.2177]], "relaxed_in": "r²SCAN", "starting_structure": "a calculated one from the Alexandria database"}, "values": {"sites": {"La1": {"Vzz_1e21_V_per_m2": -10.4, "asymmetry": 0.65, "isotope": "139La", "quadrupole_coupling_size_MHz": 51.7, "highest_NQR_line_MHz": 10.6}, "La2": {"Vzz_1e21_V_per_m2": 7.16, "asymmetry": 0.14, "isotope": "139La", "quadrupole_coupling_size_MHz": 35.7, "highest_NQR_line_MHz": 7.63}, "Cu1": {"Vzz_1e21_V_per_m2": 5.19, "asymmetry": 0.25, "Vzz_axis": "at 83° to its shortest bond (to Al)", "isotope": "63Cu", "quadrupole_coupling_size_MHz": 27.6, "highest_NQR_line_MHz": 14.0}, "Cu2": {"Vzz_1e21_V_per_m2": 6.47, "asymmetry": 0.48, "Vzz_axis": "at 72° to its shortest bond (to Al)", "isotope": "63Cu", "quadrupole_coupling_size_MHz": 34.4, "highest_NQR_line_MHz": 17.9}, "Al": {"Vzz_1e21_V_per_m2": 1.12, "asymmetry": 0.05, "isotope": "27Al", "quadrupole_coupling_size_MHz": 3.96, "highest_NQR_line_MHz": 1.19}}}, "ground_state": {"method": "r²SCAN", "program": "dft", "energy_above_hull_meV_per_atom": 3, "magnetic_order": "none"}, "notes_on_the_results": {"notes": ["By Löwdin's projections, Cu1's d orbitals hold 9.70 electrons, and dxy + dx²−y² − (dxz + dyz)/2 − dz² is 0.00, with z along the axis of Vzz; Cu2's d orbitals hold 9.71 electrons, and dxy + dx²−y² − (dxz + dyz)/2 − dz² is −0.01, with z along the axis of Vzz. These counts move charge from anions to cations, so they compare only between sites with like neighbours, and to about 0.03 electron. A positive imbalance makes Vzz more positive, but uneven p orbitals, which aren't counted, often outweigh it.", "At La1, La2 and Al, a coarser mesh of k-points may change the gradient by up to a quarter, or by 0.04 × 10²¹ V/m² where it is small."]}, "run_times": {"this_property": ["r²SCAN single point with electric field gradients, 2 runs (9 atoms): 29 s (1,080 k-points) and 55 s (2,430 k-points) on 16 vCPUs (AMD EPYC).", "r²SCAN single point (9 atoms, 480 k-points): 18 s on 16 vCPUs (AMD EPYC).", "Together these used 27 vCPU-minutes."]}}